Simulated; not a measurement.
{"fragment": "Al(CH3CH(CH2)CH3)2Cl", "formula": "AlC8H18Cl", "abbreviations": {"CH3CH(CH2)CH3": "isobutyl, C4H9"}, "face": "NiAl(100)", "about": "Part of a network of reactions for the thermal atomic layer deposition of NiAl on itself. The slab was cut from the crystal at rev-vdW-DF2's lattice (a = 2.881 Å), and is 8.6 Å thick, with its lowest 57% of atoms held and Al outermost. In rev-vdW-DF2 its surface energy is 26% above that of the lowest face that was tried, (110), at chemical potentials midway between those of the film's equilibria with its two neighbouring solids. In rev-vdW-DF2's tests of this slab with Cl, CO and an adatom, a finer k-mesh than the energies' moved an energy of adsorption by up to 0.02 eV (1.4%), a wider cell (where the site was the same) by 0.007 eV (0.4%), and more held layers by 0.03 eV (1.9%), where the percentages are of those energies' mean size.", "method": "Plane-wave PAW DFT. rev-vdW-DF2 made the structures and vibrations, from starts that learned potentials proposed, and r²SCAN+rVV10, optB88-vdW and RPBE are single points on those structures. optB88-vdW is close kin to rev-vdW-DF2, so their agreement shows little, and RPBE has no dispersion, so it binds large fragments too weakly. A star marks what is adsorbed. Each fragment is alone in its cell on a clean face, where a film that grows is crowded and rough. Energies are electronic, with no zero-point energy unless they say so. The slab is Al72Ni54, with its lowest 72 atoms held, in a cell of 1.49 nm² by 27.5 Å, with a dipole correction. Its k-mesh is 2×2 shifted for structures and 3×3 shifted for energies, which are extrapolated from a Gaussian smearing of 0.2 eV. Each energy had a search for lower electronic states. rev-vdW-DF2's also tested for a magnet, and the other methods have spin only where it found one. Free molecules and solids were relaxed in rev-vdW-DF2 too, in cells and meshes of their own, and each method has one cutoff for them and the slab. Atoms count as bonded within 1.22 times the sum of their covalent radii plus 0.1 Å, and hollows of different stacking aren't told apart. Wavenumbers are with the slab held still, so by the reduced mass the stretch of a bond to one of its atoms is too low, by up to about half where that atom is much the lighter.", "search": "The learned potential PET-MAD relaxed 112 starts, which were made by docking it at random sites. It then tried 96 changes to the lowest. Another learned potential relaxed 144 more starts. DFT relaxed 4 of the proposed structures.", "known_errors": ["Against 9 binding energies of H, O and small molecules on Ru, Rh and Ir, derived from measurements, the mean absolute error was 0.33 eV (29% of the mean size) in rev-vdW-DF2, 0.49 (43%) in r²SCAN+rVV10, 0.33 (29%) in optB88-vdW and 0.29 (25%) in RPBE. In rev-vdW-DF2, all of them were too strong. RPBE's error is mostly that of NH₃ and two alkanes, which it binds too weakly or not at all. In rev-vdW-DF2, 7 differences between them of over 0.2 eV (0.61 on average) were 25% off, and 100% had the right sign. So rev-vdW-DF2 missed our pass mark (0.2 eV and 25%, with differences under 50% off and 85% right in sign). Trends between faces are barely tested. No measured case had a halogen, a precursor or a large ligand, or was on Mo or a compound.", "In all 26 whole reactions that were checked against tabulated enthalpies (of metal halides, carbonyls and RuO₄), all four methods put the way from the gaseous precursor to the film too far uphill, by a mean 1.6 to 1.9 eV a molecule (47% to 57% of the mean size). Their spread doesn't show this error, and how it's shared among the steps is unknown.", "A random 75 early fragments were searched again, about three times as hard and from another seed. In rev-vdW-DF2 that found a state over 0.1 eV lower (3% of a mean formation energy) in 6 of them, by at most 0.8 eV. The larger ones among them had had about 50 to 65 starts on PET-MAD, where later ones have 112."], "first_starts_that_became_something_else_on_PET-MAD": {"Al(CH3CH(CH2)CH3)Cl* + CH3CH(CH2)CH3*": 9, "AlCl* + 2 CH3CH(CH2)CH3*": 2}, "adsorption_energy_eV": {"reaction": "Al(CH3CH(CH2)CH3)2Cl(g) → Al(CH3CH(CH2)CH3)2Cl*", "rev-vdW-DF2": -2.26, "r²SCAN+rVV10": -2.41, "optB88-vdW": -2.41, "RPBE": -0.72, "range": "1.69 eV, 87% of their mean size (0.15 eV without RPBE)", "signs": "agree"}, "formation_energy_eV": {"reaction": "Al(solid) + 8 CH4(g) + HCl(g) → Al(CH3CH(CH2)CH3)2Cl* + 7.5 H2(g)", "rev-vdW-DF2": 1.74, "r²SCAN+rVV10": 2.21, "optB88-vdW": 1.36, "RPBE": 4.53, "range": "3.17 eV, 129% of their mean size (0.85 eV without RPBE)", "signs": "agree"}, "desorption": {"about": "Whole, by detailed balance with an ideal gas, assuming that every collision sticks with no barrier, on 15 sites a nm². It may react sooner. The adsorbate's atoms vibrate harmonically on a rigid slab, with imaginary modes and those under 50 cm⁻¹ raised to that, which understates the entropy of what is loosely bound.", "°C": [200, 300, 400], "rev-vdW-DF2_zero_point_change_on_adsorbing_eV": -0.08, "free_energy_of_adsorption_at_10_Pa_eV": {"rev-vdW-DF2": [-0.87, -0.58, -0.29], "r²SCAN+rVV10": [-1.02, -0.73, -0.44], "optB88-vdW": [-1.02, -0.72, -0.43], "RPBE": [0.67, 0.96, 1.26]}, "log10_rate_constant_per_s": {"rev-vdW-DF2": [-5.5, -1.3, 1.6], "r²SCAN+rVV10": [-7.1, -2.7, 0.4], "optB88-vdW": [-7.1, -2.6, 0.5], "RPBE": [10.9, 12.2, 13.1], "range": [18.0, 14.9, 12.7], "range_without_RPBE": [1.6, 1.4, 1.2]}}, "in_rev-vdW-DF2": {"bonded": "Al to 1 Al; Cl to 1 Al", "bonds_to_the_slab_Å": {"Al1–Al(s)": [2.63], "Cl28–Al(s)": [2.3]}, "own_bonds_Å": {"Al1–C2": 2.0, "C2–C5": 1.53, "C5–C7": 1.52, "C5–C11": 1.53, "Al1–C15": 2.0, "C15–C18": 1.53, "C18–H19": 1.15, "C18–C20": 1.53, "C18–C24": 1.53, "Al1–Cl28": 2.44}, "bader_charge_e": -0.58, "bader_charges_e": {"Al1": 1.95, "C2": -0.64, "C5": 0.08, "C7": 0.01, "C11": 0.02, "C15": -0.64, "C18": 0.08, "C20": 0.01, "C24": 0.02, "Cl28": -0.89}, "work_function_eV": {"clean": 4.24, "with_it": 4.04}, "largest_move_of_a_slab_atom_Å": 0.14, "wavenumbers_cm-1": "32 41 50 57 70 76 85 91 100 105 144 160 186 196 212 232 235 257 259 266 324 345 374 380 423 436 570 607 617 653 801 803 875 877 931 936 937 941 980 997 1040 1045 1114 1126 1148 1151 1160 1171 1219 1232 1253 1256 1340 1342 1358 1359 1384 1388 1420 1422 1427 1428 1439 1439 1443 1445 2397 2480 2879 2889 2907 2911 2916 2922 2927 2935 2966 2975 2976 2980 2983 2988 2992 2995", "poses_and_their_eV_above_it_on_the_structures_mesh": [["Al to 1 Al; Cl to 1 Al", 0.0], ["Al to 2 Al; C to 1 Al; Cl to 1 Al", 0.29]], "structure_Å": "Al1 0.00 0.00 2.69; C2 1.23 -1.30 3.61; H3 1.17 -1.11 4.70; H4 0.81 -2.31 3.46; C5 2.69 -1.28 3.18; H6 2.72 -1.39 2.05; C7 3.38 0.04 3.50; H8 3.39 0.21 4.59; H9 4.42 0.06 3.14; H10 2.85 0.89 3.04; C11 3.50 -2.47 3.71; H12 4.53 -2.46 3.33; H13 3.03 -3.42 3.42; H14 3.54 -2.44 4.81; C15 -0.65 1.56 3.76; H16 -0.94 1.20 4.77; H17 0.27 2.15 3.91; C18 -1.76 2.47 3.23; H19 -1.67 2.48 2.08; C20 -3.15 1.93 3.53; H21 -3.93 2.56 3.07; H22 -3.32 1.94 4.62; H23 -3.28 0.90 3.18; C24 -1.61 3.93 3.65; H25 -1.69 4.00 4.75; H26 -2.40 4.56 3.21; H27 -0.63 4.33 3.35; Cl28 -1.90 -1.50 2.36; Al(s) 0.34 0.49 0.13; Al(s) -1.74 -1.56 0.06"}, "run_times": ["a search for a fragment's poses with the learned potential PET-MAD (154 atoms): 1,552 s on 16 vCPUs (AMD EPYC).", "relaxations with a learned potential, and not DFT (154 atoms): 20 s on one shared H100.", "rev-vdW-DF2 relaxation of a slab, 5 runs (126 to 154 atoms): 69 to 578 s each on 16 vCPUs (AMD EPYC, Intel Xeon).", "rev-vdW-DF2 single point on a slab, with a search for lower electronic states, 3 runs (126 to 154 atoms): 41 to 1,760 s each on 16 vCPUs (AMD EPYC, Intel Xeon).", "r²SCAN+rVV10 single point on a slab, with a search for lower electronic states, 2 runs (126 to 154 atoms): 311 to 611 s each on 16 vCPUs (Intel Xeon).", "optB88-vdW single point on a slab, with a search for lower electronic states, 2 runs (126 to 154 atoms): 77 to 259 s each on 16 vCPUs (AMD EPYC, Intel Xeon).", "RPBE single point on a slab, with a search for lower electronic states, 2 runs (126 to 154 atoms): 103 to 196 s each on 16 vCPUs (AMD EPYC, Intel Xeon).", "rev-vdW-DF2 force constants of an adsorbate by finite differences in the DFT code, 5 runs (154 atoms): 1,214 to 1,830 s each on 16 vCPUs (AMD EPYC, Intel Xeon)."]}